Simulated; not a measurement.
{"series": "NiAl(110) | about 7.5 F atoms per nm² | another conductor", "what_changes": "that conductor, and with it the match of the lattices", "about": "These values are gathered from the members' own records, and the series may have further members that aren't given here. A pair of members is compared in the methods that have both. The methods disagree on it if two put it in opposite orders, each by more than any stated margin, and it's otherwise too close to tell if one is within that margin. Signs are counted likewise. A percentage is null where the mean size is within the margin. Agreement between methods doesn't show that they're right.", "quantities": [{"quantity": "the specific resistance at 300 K, in fΩ m²", "methods_and_checks": ["Landauer transmission at zero bias between perfect leads, by plane-wave DFT, with every method on one structure. The value is 1/G − (1/G₁ + 1/G₂)/2, where G₁ and G₂ are the ballistic conductances of the two leads alone. A join with foreign atoms is in the lowest form that was found with the conductors' faces free to rearrange, and not as a process would leave it. Leads of one conductor are aligned or twinned, so their clean join has no ordinary grain boundary and little or no resistance, whereas two conductors' has its own. Its values can differ twofold between nearly tied forms, or between repeats. This method missed its lab check. On sharp joins of 27 pairs of elemental metals, the main method differed from the resistances measured in cold, mostly sputtered multilayers by a factor of 1.8 on average, with 16 too high, and several off by over threefold. A magnet counted by a quarter of the sum of its two spins' resistances. Without the 4 pairs that mix most in those samples the mean factor was 1.6. Where two pairs' measurements differ by over 75%, it ordered them rightly 83% of the time. Through a layer of h-BN it was many orders of magnitude under the one measurement, whose transferred sheet may not have been in clean contact. We found no usable measurement for a conducting liner, a residue or a compound's join."], "members": [{"member": "Mo(110)", "note": "It has 7.5 per nm². 9:6 cells of Mo:NiAl, with their closest rows 16° apart and strains of up to 2.5%. From the bottom up, the repeat's layers of atoms around the F are 9 Mo / 9 Mo / 4 Al + 4 Ni + 2 F + 1 Mo (over 1.3 Å) / 4 Al + 4 Ni + 3 F (over 1.0 Å) / 6 Al + 6 Ni / 6 Al + 6 Ni, with 2.1, 2.2, 2.0, 2.2 and 2.1 Å between their mean heights. The plane there that the fewest bonds between the leads' atoms cross has 85% as many as in the lower crystal, counting a bond as fading from 2.79 to 3.12 Å. Other forms, in r²SCAN: 2.06 (0.02 J/m² higher) and 2.27 (0.10 J/m² higher).", "r²SCAN": 2.4, "PBEsol": 2.25, "LAK": 2.56}, {"member": "NiAl(110)", "note": "It has 6.9 per nm². From the bottom up, the repeat's layers of atoms around the F are 5 Al + 5 Ni / 5 Al + 5 Ni / 4 Al + 4 Ni + 1 F / 1 F / 1 F / 5 Al + 3 Ni + 1 F / 6 Ni + 4 Al, with 2.0, 2.0, 0.8, 0.5, 0.8 and 2.0 Å between their mean heights. The plane there that the fewest bonds between the leads' atoms cross has 62% as many as in the lower crystal, counting a bond as fading from 2.55 to 2.85 Å. Other forms, in r²SCAN: 1.36 (0.00 J/m² higher) and 1.09 (0.01 J/m² higher)."}, {"member": "Ru(0001)", "note": "It has 7.3 per nm². 13:7 cells of Ru:NiAl, with their closest rows 0° apart and strains of up to 1.1%. From the bottom up, the repeat's layers of atoms around the F are 13 Ru / 6 Ni + 5 Al / 5 F (over 0.6 Å) / 5 Al + 4 Ni + 1 F / 7 Al + 7 Ni / 7 Al + 7 Ni, with 2.1, 1.2, 0.9, 2.1 and 2.0 Å between their mean heights. The plane there that the fewest bonds between the leads' atoms cross has 54% as many as in the lower crystal, counting a bond as fading from 2.72 to 3.03 Å. Other forms, in r²SCAN: 2.04 (0.06 J/m² higher) and 1.93 (0.13 J/m² higher).", "r²SCAN": 2.01, "PBEsol": 1.99, "LAK": 2.04}]}, {"quantity": "the least work of separation that was found, with the foreign atoms free to take either face, in J/m²", "methods_and_checks": ["Plane-wave DFT, at 0 K, with the other methods as single points. A join with foreign atoms is in the lowest form that was found with the conductors' faces free to rearrange, and not as a process would leave it. Leads of one conductor are aligned or twinned, so their clean join has no ordinary grain boundary and little or no resistance, whereas two conductors' has its own. Its values can differ twofold between nearly tied forms, or between repeats. The work of separation is the least that was found for a cut at the join, with the foreign atoms free to take any place on either face, so a fast crack may need more. The leads' atoms only relax after each such move, though that can rebuild a face. None comes from or goes to the bulk on parting, so the faces keep any vacancies of the join. Works of adhesion missed our lab check, on 12 similar pairs, nearly all with Cu. Clean cells at 0 K differed from the measurements, most of which were made hot, by 99% of their size on average (10 too high)."], "members": [{"member": "Mo(110)", "note": "It has 7.5 per nm². 9:6 cells of Mo:NiAl, with their closest rows 16° apart and strains of up to 2.5%. From the bottom up, the repeat's layers of atoms around the F are 9 Mo / 9 Mo / 4 Al + 4 Ni + 2 F + 1 Mo (over 1.3 Å) / 4 Al + 4 Ni + 3 F (over 1.0 Å) / 6 Al + 6 Ni / 6 Al + 6 Ni, with 2.1, 2.2, 2.0, 2.2 and 2.1 Å between their mean heights. The plane there that the fewest bonds between the leads' atoms cross has 85% as many as in the lower crystal, counting a bond as fading from 2.79 to 3.12 Å. On parting, 6 Al + 6 Ni of the leads moved by over 1 Å (up to 1.9), and the work includes whatever that rebuilding gains.", "r²SCAN": 1.73, "PBEsol": 1.76, "RPBE": 1.03}, {"member": "NiAl(110)", "note": "It has 6.9 per nm². From the bottom up, the repeat's layers of atoms around the F are 5 Al + 5 Ni / 5 Al + 5 Ni / 4 Al + 4 Ni + 1 F / 1 F / 1 F / 5 Al + 3 Ni + 1 F / 6 Ni + 4 Al, with 2.0, 2.0, 0.8, 0.5, 0.8 and 2.0 Å between their mean heights. The plane there that the fewest bonds between the leads' atoms cross has 62% as many as in the lower crystal, counting a bond as fading from 2.55 to 2.85 Å."}, {"member": "Ru(0001)", "note": "It has 7.3 per nm². 13:7 cells of Ru:NiAl, with their closest rows 0° apart and strains of up to 1.1%. From the bottom up, the repeat's layers of atoms around the F are 13 Ru / 6 Ni + 5 Al / 5 F (over 0.6 Å) / 5 Al + 4 Ni + 1 F / 7 Al + 7 Ni / 7 Al + 7 Ni, with 2.1, 1.2, 0.9, 2.1 and 2.0 Å between their mean heights. The plane there that the fewest bonds between the leads' atoms cross has 54% as many as in the lower crystal, counting a bond as fading from 2.72 to 3.03 Å. On parting, 2 Al of the leads moved by over 1 Å (up to 2.3), and the work includes whatever that rebuilding gains.", "r²SCAN": 2.21, "PBEsol": 2.21, "RPBE": 1.56}]}]}